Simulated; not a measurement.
{"formula": "Mg5CdO6", "space_group": "C2/m", "property": "point defect", "of": {"defect": "O vacancy", "site": ["O", "8j", 0.2373, 0.1761, 0.2434]}, "method": {"name": "r²SCAN supercell at one k-point, searched from several starting structures in PBEsol, corrected for its size, and set against HSE06's band edges", "program": "VASP 6.6.1, with our DFT code for the band edges and the permittivity, and pydefect 0.10.1 for the correction", "known_error": "Seven anion vacancies' levels were 0.6 eV from measured ones on average; formation energies were 0.5 eV off for Schottky and Frenkel pairs, nearly all in halides, and a like calculation of neutral oxygen vacancies was 0.8 eV off."}, "notes": ["The remaining notes are on the crystal's structure and ground state.", "The gap in r²SCAN is typically 20 to 30% too narrow, by our tests."], "caution": "Some of these results are doubtful; see the notes after them.", "structure": {"cell": {"a": 5.284, "b": 9.145, "c": 5.275, "beta": 109.63}, "sites": [["Mg", "2a", 0, 0, 0], ["Mg", "4g", 0, 0.3331, 0], ["Mg", "4h", 0, 0.1675, 0.5], ["Cd", "2d", 0, 0.5, 0.5], ["O", "4i", 0.2371, 0, 0.7657], ["O", "8j", 0.2373, 0.1761, 0.2434]], "relaxed_in": "r²SCAN", "starting_structure": "a calculated one from the Alexandria database"}, "values": {"host_band_gap_eV": 4.55, "stable_charges": [2, 1, 0], "further_charges_may_be_stable": true, "transition_levels": [{"charges": "+2/+1", "above_valence_band_eV": 2.23, "below_conduction_band_eV": 2.33}, {"charges": "+1/0", "above_valence_band_eV": 2.72, "below_conduction_band_eV": 1.84}], "formation_energy_with_fermi_level_at_valence_band_top_eV": {"+2": -1.75, "+1": 0.48, "0": 3.2}, "formation_energy_with_fermi_level_in_mid_gap_eV": 2.76, "growth_for_these_energies": {"favours_the_defect": "most", "chemical_potentials_from_elements_at_0_K_eV": {"O": -2.51}, "in_equilibrium_with": ["the phases into which the crystal would decompose, in its place", "elemental Cd", "solid CdO from the Materials Project"]}, "opposite_growth": {"chemical_potentials_from_elements_at_0_K_eV": {"O": -1.1}, "in_equilibrium_with": ["the phases into which the crystal would decompose, in its place", "O₂ gas at 1000 K and 1 bar"], "adds_to_formation_energy_eV": 1.41}, "unpaired_electrons": {"+2": 0, "+1": 1, "0": 0}, "capture_of_a_carrier": {"charge_before": 2, "captures": "electron", "zero_phonon_line_eV": 2.33, "relaxation_energy_eV": 1.13, "mean_phonon_energy_meV": 58, "huang_rhys_factor": 19.3, "classical_barrier_to_nonradiative_capture_eV": 0.32, "emission_peak_if_radiative_eV": 1.2, "emission_width_at_300_K_eV": 0.67}}, "ground_state": {"method": "r²SCAN", "program": "our DFT code", "energy_above_hull_meV_per_atom": 55, "magnetic_order": "none"}, "notes_on_the_results": {"notes": ["Charges from +2 to 0 were calculated, in a supercell of 96 atoms whose images lie 10.6 Å apart. There, at one mean-value k-point, away from Γ, VASP relaxed seven defect structures with PBEsol, and then, with r²SCAN, the best at each charge that the defect held. A relaxation stops, often at its first step in the second functional, once it is predicted to gain under 4 meV more in the first or 8 meV in the second, and that gain is counted. One that runs out of steps may have up to 50 meV left. The size correction (after Kumagai and Oba) uses a static permittivity of 12.3 to 13.0 by axis. Of two sites it is on the one that is lowest at a charge of +2, by 0.41 eV in PBEsol. Its other charges were started only there, and on another site its levels may differ.", "Aligned by the mean electrostatic potential, HSE06's valence-band top lies 0.81 eV below r²SCAN's, and its conduction-band bottom 0.11 eV above r²SCAN's, whose gap is 3.63 eV with the supercell's settings. Unless it is said below, a deep level stays put while those edges move, so its depth changes by that edge's shift.", "At a charge of +2, its 5 nearest Mg (at first 2.05 to 2.19 Å away) move about 0.2 Å outwards, and its nearest Cd (at first 2.26 Å away) moves by under 0.05 Å on average. At a charge of +1, with one unpaired electron and 32% of the atoms' spin on one Cd and one O, its 5 nearest Mg (at first 2.05 to 2.19 Å away) move about 0.15 Å outwards, and its nearest Cd (at first 2.26 Å away) moves about 0.2 Å inwards. At a charge of 0, its 5 nearest Mg (at first 2.05 to 2.19 Å away) move about 0.1 Å outwards, and its nearest Cd (at first 2.26 Å away) moves about 0.55 Å inwards.", "These energies put the crystal 55 meV per atom above its competing phases of other formulas, so it is taken as level with them, which narrows the chemical potentials' range or fixes them.", "At a charge of +2 the defect can capture an electron from the conduction-band bottom, which frees 2.33 eV. The atoms then move, by 2.6 amu^½ Å in mass-weighted distance, and give 1.13 eV to phonons, so the emission peaks at 1.20 eV. Of that relaxation, 0.41 eV is the correction for the cell's size, mostly for the ions' polarisation beyond it. The motion and its forces are only those within the cell. By the forces that set off that motion, the phonons' mean energy is 58 meV, and so the Huang–Rhys factor is 19. That makes the band 0.61 eV wide at half its height in the cold, and 0.67 eV at 300 K. The two states' parabolas cross 0.32 eV up, which is the classical barrier to capture without light. Any error in HSE06's gap passes into these energies. Stiff modes rule the phonons' mean energy, so the Huang–Rhys factor is a lower bound. In our tests in GaN, this method's emission peaks were 0.15 to 0.9 eV too low.", "No run was made at a negative charge, since the search stops where PBEsol shows no level of the defect's own for more electrons, so such a state isn't ruled out.", "O₂ is taken as no richer than at 1000 K and 1 bar, and all else is at 0 K. With the Fermi level less than 0.87 eV above the valence-band top its energy is below zero, so it would form until it had pushed the Fermi level back. No growth is in equilibrium with so unstable a crystal. Its own atoms' chemical potentials are on average 0.05 eV higher than those that are used, and one element's may be many times that, which would shift the formation energies, but not the levels.", "HSE06 often makes so wide a gap too narrow, by a few tenths of an eV or, in the widest, by over 2 eV, so levels may lie further from one edge or both than is given, and one just inside the true gap may be missed. The edges' error also passes into the formation energies of charged states, and of those with a shallow or localised carrier."]}, "run_times": {"this_property": ["Our DFT code, r²SCAN single point (12 atoms, 100 k-points): 6 s on 4 vCPUs (AMD EPYC).", "Our DFT code, HSE06 single point with band energies (12 atoms, 36 k-points, bands at 1 k-point): 17 s on 16 vCPUs (AMD EPYC).", "Our DFT code, r²SCAN single point with band energies (12 atoms, 180 k-points, bands at 4 k-points): 9 s on 4 vCPUs (AMD EPYC).", "Our DFT code, r²SCAN DFPT Γ-point phonons, permittivity and Born charges with their ground state (12 atoms, 100 k-points, further k-points of its own for the field's response): 24 s on 16 vCPUs (AMD EPYC).", "pydefect, finite-size charge corrections, 9 runs: 2 to 3 s each on 4 vCPUs, summing to 23 s.", "Its runs, timed or not, include those on the perfect crystal, and any on an element, but not those behind its hull of competing phases."]}}